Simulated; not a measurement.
{"formula": "Mo2Co", "space_group": "I4/mcm", "property": "magnetic ordering temperature, exchange couplings and magnons", "method": {"name": "r²SCAN linear response, with a classical Monte Carlo", "program": "The DFT code and UppASD 6.0.2"}, "notes": ["The spins are turned slightly, with all the electrons free to relax, and the energy is mapped on E = −Σ J e·e over pairs of unit vectors, so a positive J favours parallel spins.", "The Curie–Weiss temperature is much rougher than an ordering temperature, and can have the wrong sign where couplings compete.", "A coupling's neighbours are the number of such pairs that an atom of its first site has, on average.", "The remaining notes are on the crystal's structure and ground state.", "r²SCAN puts the magnetic metals Cr, Fe and Co too low in energy beside many of their compounds, so one that has been made can seem unstable, most of all where that element is among its competing phases."], "caution": "Some of these results are doubtful; see the notes after them.", "structure": {"cell": {"a": 5.901, "c": 4.789}, "sites": [["Mo", "8h", 0.1567, 0.6567, 0], ["Co", "4a", 0, 0, 0.25]], "relaxed_in": "r²SCAN", "starting_structure": "a calculated one from the Alexandria database"}, "values": {"neel_temperature_K": 195, "mean_field_temperature_K": 320, "curie_weiss_temperature_K": -109, "model_keeps_the_order": true, "magnon_bandwidth_meV": 221, "fastest_magnon_speed_km_per_s": 72, "slowest_magnon_speed_km_per_s": 35, "mean_spins_with_what_they_induce_μB": {"Co": 0.85}, "chief_couplings": [{"pair": "Co–Co", "distance_Å": 2.39, "neighbours": 2, "spins": "opposed", "J_meV": -28.6}, {"pair": "Co–Co", "distance_Å": 4.17, "neighbours": 4, "spins": "parallel", "J_meV": 2.7}, {"pair": "Co–Co", "distance_Å": 4.79, "neighbours": 2, "spins": "parallel", "J_meV": 2.2}, {"pair": "Co–Co", "distance_Å": 4.81, "neighbours": 8, "spins": "opposed", "J_meV": -0.45}, {"pair": "Co–Co", "distance_Å": 5.9, "neighbours": 4, "spins": "parallel", "J_meV": 1.2}, {"pair": "Co–Co", "distance_Å": 6.37, "neighbours": 8, "spins": "opposed", "J_meV": 0.8}]}, "ground_state": {"method": "r²SCAN", "program": "dft", "energy_above_hull_meV_per_atom": 126, "magnetic_order": "antiferromagnetic"}, "notes_on_the_results": {"notes": ["The state that began with all its spins parallel has lost its moments, and lies 12 meV per spin above this order in r²SCAN, which is far less than parallel spins do in the model. So its spins don't follow the model, and none of these values can be relied on.", "In this calculation it is a metal.", "All of one atom's couplings add up to: Co +82.7 meV. In such a sum each counts as positive where it favours this order. The model fades them out between 12 and 24 Å, and each sum is of the faded ones, though the chief couplings are given whole. In the model, parallel spins lie 55 meV per spin above this order, with the structure held.", "In the model this order is stable against every small turn, so no spiral, canting or other order lies lower.", "Moments this small change their size as they turn, which the model leaves out, so the temperatures may be wrong by a factor of two or more.", "The magnons are from linear spin-wave theory without anisotropy. The higher magnons would be broadened by the electrons' spin flips. The model holds these small moments at a fixed size, so its magnons may be far off.", "The response is on a k-mesh of 686 points, with a smearing of 0.1 eV.", "A metal's distant couplings converge slowly. In our test on 142 metals of up to 16 atoms, by the force theorem, a k-mesh 1.5 times as fine, with the couplings faded out by 36 Å, changed the mean-field temperature by a median 1%. It changed those stiffnesses and magnon speeds that we would give as values by a median 3%, and one in ten by over 14%, and it reversed the order's stability against small turns in 9 of the metals.", "The remaining notes are on the crystal's structure and ground state.", "DFT often gives a metal weak moments that the real one lacks, so this one's may not be real."]}, "run_times": {"this_property": ["r²SCAN single point (12 atoms, 96 k-points, spin-polarised, light settings): 13 s on 4 vCPUs (Intel Xeon).", "r²SCAN single point with exchange couplings (12 atoms, 686 k-points, spin-polarised): 11 min on 16 vCPUs (Intel Xeon).", "UppASD, classical Heisenberg Monte Carlo temperature scan with the model's ground state and spin waves (4 spins and 2,720 couplings per cell, supercells of some thousands of spins): 9.4 min on 4 vCPUs (AMD EPYC).", "Together these used 3.4 vCPU-hours."]}}